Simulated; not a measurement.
{"formula": "InAl2CrS6", "space_group": "C2/c", "property": "lattice thermal conductivity", "of": {"temperature_K": 600}, "method": {"name": "the phonons' Boltzmann equation with three-phonon, four-phonon and isotope scattering but none by spins, and wave-like tunnelling between branches, on forces from r²SCAN", "program": "The DFT code, phono3py 4.13 and FourPhonon 1.3, with our own scripts for the force constants", "known_error": "In our test of r²SCAN near 300 K on 44 crystals that are bonded in three dimensions, it lay typically 13% above single crystals' measured values and 50% above polycrystals', and one in ten was off by a factor of 2. None of those was a metal or a magnet, or held hydrogen."}, "notes": ["The crystal is taken as perfectly ordered, and any mixing of its elements on one kind of site, as in a solid solution, would usually lower the conductivity, and greatly if their masses differ widely.", "The conductivity is a mean over directions, for the perfect lattice as it is at 0 K, whether or not that survives to this temperature.", "The force constants were fitted to the forces in 70 randomly displaced supercells, with Born charges found by perturbation theory with PBEsol+U, on the crystal as relaxed in that, with a U of 2.8 eV on Cr.", "The forces are those of the ferromagnetic state that was calculated, at 0 K. Heat that the spins carry is left out, and so is their scattering of phonons. That scattering would lower the lattice's part, above all where the spins are disordered. In our test at 300 K, MnF₂, MnO and MnTe, and NiO and Fe₂O₃ with a U, came out at 0.7 to 1.4 times their measured conductivities, but Cr₂O₃ at 3.4 times.", "The strongest bonds set the cubic forces' share, which says little of a loosely held atom.", "The carriers' medians are weighted by the heat that each mode carries, and that of the free path needn't be the product of the other two. These medians follow whichever modes still carry the heat, so more scattering can raise them.", "Branches are counted from the lowest at each wavevector.", "The phonons' mesh has 350 wavevectors, and a listed mode's share of the heat is that of all its equivalent wavevectors together. The modes nearest Γ also stand for the longer waves that the mesh misses, so their shares, and those of the lowest frequencies, depend on the mesh. The four-phonon rates are sampled at random, so the lifetime and share of a mode that is scattered mostly that way can be far off.", "Tunnelling between branches is in the conductivity, and is left out of the shares of the heat and of the medians.", "An element's sites are numbered in the order in which the structure lists them.", "The heat capacity and the diffusivity too are the vibrations' alone.", "Wavevectors q are in the reciprocal axes of the conventional cell.", "The remaining notes are on the crystal's structure and ground state.", "r²SCAN can choose the wrong magnetic order, or give one to a crystal that really has none."], "caution": "The crystal's structure or ground state is in some doubt; see the notes after the results.", "structure": {"cell": {"a": 11.897, "b": 10.916, "c": 6.349, "beta": 101.59}, "sites": [["In", "4e", 0, 0.2294, 0.25], ["Al", "8f", 0.1922, 0.0933, 0.8007], ["Cr", "4e", 0, 0.5888, 0.25], ["S", "8f", 0.1096, 0.4198, 0.1169], ["S", "8f", 0.1253, 0.2649, 0.6251], ["S", "8f", 0.1334, 0.0753, 0.1112]], "relaxed_in": "r²SCAN", "starting_structure": "a calculated one from the Alexandria database"}, "values": {"conductivity_W_per_m_K": 2.1, "conductivity_by_axis_W_per_m_K": {"a": 1.9, "b": 2.0, "c": 2.4}, "isotopically_pure_conductivity_W_per_m_K": 2.1, "conductivity_in_100_nm_grains_W_per_m_K": 1.5, "conductivity_by_axis_within_one_100_nm_grain_W_per_m_K": {"a": 1.3, "b": 1.3, "c": 1.7}, "frequency_below_which_heat_is_carried_in_100_nm_grains_cm-1": {"50%": 50, "90%": 215}, "percent_of_heat_by_the_lowest_three_branches_in_100_nm_grains": 72, "lattice_thermal_diffusivity_mm2_per_s": 1.1, "isochoric_heat_capacity_MJ_per_m3_K": 1.98, "heat_carriers": {"median_free_path_nm": 55, "median_speed_km_per_s": 3.2, "median_lifetime_ps": 14, "percent_of_heat_capacity_that_carries_half_the_heat": 0.25}, "frequency_below_which_heat_is_carried_cm-1": {"50%": 42, "90%": 154}, "percent_of_heat_by_frequency_cm-1": {"0 to 25": 9, "25 to 50": 53, "50 to 75": 21, "75 to 100": 3, "100 to 125": 2, "125 to 150": 2, "150 to 175": 2, "175 to 200": 1, "200 to 225": 1, "225 to 250": 1, "over 250": 5}, "percent_of_heat_by_branch": {"1": 24, "2": 36, "3": 22, "4": 2, "5": 0, "6": 0, "7 to 60": 16}, "modes_that_carry_the_most_heat": [{"branch": 3, "at": "q = (0, 1/5, 0)", "equivalent_wavevectors": 2, "frequency_cm-1": 37, "speed_km_per_s": 5.9, "lifetime_ps": 29, "percent_of_heat": 5.8}, {"branch": 2, "at": "q = (0, 0, 1/7)", "equivalent_wavevectors": 2, "frequency_cm-1": 28, "speed_km_per_s": 3.6, "lifetime_ps": 48, "percent_of_heat": 4.5}, {"branch": 3, "at": "q = (0, 0, 1/7)", "equivalent_wavevectors": 2, "frequency_cm-1": 48, "speed_km_per_s": 6.0, "lifetime_ps": 15, "percent_of_heat": 3.9}, {"branch": 2, "at": "q = (0, 1/5, 0)", "equivalent_wavevectors": 2, "frequency_cm-1": 24, "speed_km_per_s": 3.8, "lifetime_ps": 47, "percent_of_heat": 3.9}, {"branch": 3, "at": "q = (1/5, 0, −1/7)", "equivalent_wavevectors": 2, "frequency_cm-1": 54, "speed_km_per_s": 6.0, "lifetime_ps": 14, "percent_of_heat": 3.2}, {"branch": 2, "at": "q = (0, 1/5, 1/7)", "equivalent_wavevectors": 4, "frequency_cm-1": 35, "speed_km_per_s": 3.5, "lifetime_ps": 23, "percent_of_heat": 3.2}, {"branch": 2, "at": "q = (1/5, 1/5, 0)", "equivalent_wavevectors": 4, "frequency_cm-1": 27, "speed_km_per_s": 3.5, "lifetime_ps": 28, "percent_of_heat": 3.2}, {"branch": 3, "at": "q = (1/5, 0, 0)", "equivalent_wavevectors": 2, "frequency_cm-1": 34, "speed_km_per_s": 5.8, "lifetime_ps": 19, "percent_of_heat": 3.2}], "heat_capacity_weighted_anharmonic_linewidth_percent_of_frequency": 3.9, "that_linewidth_without_four_phonon_scattering_percent": 2.5, "cubic_forces_at_classical_thermal_displacements_percent_of_harmonic": 25, "four_phonon_percent_of_heat_carrying_phonons_scattering": 15, "tunnelling_percent_of_conductivity": 17}, "ground_state": {"method": "r²SCAN", "program": "dft", "energy_above_hull_meV_per_atom": 45, "magnetic_order": "ferromagnetic", "kind_of_order_is_decided_in_this_method": false}, "notes_on_the_results": {"notes": ["The conductivity would be 22% higher without four-phonon scattering, and unchanged in the relaxation-time approximation.", "Our own correction for the longest sound waves, which phono3py's mesh samples poorly, gives 18% of the conductivity.", "The grains' walls are taken to scatter every phonon. The conductivity in grains includes 0.35 W/(m K) of tunnelling, which was calculated again with the walls' scattering added to the modes' widths. The values by axis within one grain include tunnelling.", "Tunnelling isn't calculated again for the mean values without four-phonon scattering and with one isotope of each element, but is held at 0.35 W/(m K).", "By the fitted force constants, the lowest optical mode at Γ is 66 cm⁻¹, with 70% of its kinetic energy on In and 22% on S (10% on S3); and the lowest mode of the waves that double the cell, at q = (1/2, 1/2, 0), is 53 cm⁻¹, with 46% of its kinetic energy on In, 33% on S (14% on S1 and 10% on S2) and 11% on Al. A mode can be low because its atoms are heavy, so these shares needn't show which atom is held most loosely.", "A separate calculation of its harmonic spectrum, by frozen waves, found no imaginary mode at its own wavevectors.", "The remaining notes are on the crystal's structure and ground state.", "The magnetic order is undecided, since the lowest states are too close to rank with confidence.", "The gap depends on the order: in r²SCAN and on the same k-points, another state, with opposed spins and no net moment, has a gap that is 0.07 eV wider.", "Without a U, the gap in r²SCAN of a compound with moments on an open d shell can be several times too narrow."]}, "run_times": {"this_property": ["Drawing of randomly displaced supercells: 2 s on 4 vCPUs (Intel Xeon).", "r²SCAN single point, 74 runs (spin-polarised): from 19 s (60 atoms, 6 k-points) to 2.4 min (100 atoms, 12 k-points) on 16 vCPUs (Intel Xeon), summing to 57 min.", "PBEsol+U single point (20 atoms, 30 k-points, spin-polarised): 31 s on 4 vCPUs (Intel Xeon).", "PBEsol+U single point, 2 runs (20 atoms, spin-polarised): 13 s (96 k-points) and 25 s (108 k-points) on 16 vCPUs (Intel Xeon).", "PBEsol+U relaxation (20 atoms, 48 k-points, spin-polarised, 6 steps): 21 s on 16 vCPUs (Intel Xeon).", "PBEsol+U single point with band energies, 3 runs (20 atoms, 108 k-points, spin-polarised): from 28 s (bands at 115 k-points) to 39 s (bands at 58 k-points) on 16 vCPUs (Intel Xeon), summing to 1.7 min.", "PBEsol+U DFPT permittivity and Born charges with their ground state (20 atoms, 60 k-points, further k-points of its own for the field's response, spin-polarised): 2.6 min on 16 vCPUs (Intel Xeon).", "phono3py and FourPhonon, phonon Boltzmann transport with three-phonon scattering and randomly sampled four-phonon processes, after a fit of force constants to given forces (20 atoms, 350 three-phonon q-points): 5.3 min on 16 vCPUs (AMD EPYC).", "Together these used 18 vCPU-hours."]}}